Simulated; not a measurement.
{"formula": "C6H6KLiO7", "space_group": "P-1", "property": "electric field gradients and quadrupole couplings", "method": {"name": "r²SCAN+rVV10", "program": "dft", "known_error": "In our tests on 74 crystals, 83 quadrupole couplings of various elements lay typically 10% from the measured ones, and within 25% four times in five, though small ones can be far off."}, "notes": ["The gradients are for atoms at rest. Vzz is the tensor's principal value of largest size. A coupling is the size of eQVzz/h, for the isotope's tabulated quadrupole moment Q (Stone, IAEA, INDC(NDS)-0833, 2021). A site's number counts its element's sites in the structure's order.", "Our tests had no ²H. Where water or a CH₃, NH₃ or NH₄ group turns, a measured coupling is an average, and can be far smaller.", "The remaining notes are on the crystal's structure and ground state.", "The gap in r²SCAN+rVV10 is typically 20 to 30% too narrow, by our tests."], "caution": "Some of these results are doubtful; see the notes after them.", "values": {"sites": {"K": {"Vzz_1e21_V_per_m2": -1.67, "asymmetry": 0.58, "isotope": "39K", "quadrupole_coupling_size_MHz": 2.43, "highest_NQR_line_MHz": 1.28}, "Li": {"Vzz_1e21_V_per_m2": 0.108, "asymmetry": 0.17, "Vzz_axis": "at 54° to its shortest bond (to O)", "isotope": "7Li", "quadrupole_coupling_size_MHz": 0.104, "highest_NQR_line_MHz": 0.052}, "H1": {"Vzz_1e21_V_per_m2": 3.86, "asymmetry": 0.13, "isotope": "2H", "quadrupole_coupling_size_MHz": 0.267, "highest_NQR_line_MHz": 0.209}, "H2": {"Vzz_1e21_V_per_m2": 1.78, "asymmetry": 0.17, "isotope": "2H", "quadrupole_coupling_size_MHz": 0.123, "highest_NQR_line_MHz": 0.098}, "H3": {"Vzz_1e21_V_per_m2": 2.69, "asymmetry": 0.04, "isotope": "2H", "quadrupole_coupling_size_MHz": 0.186, "highest_NQR_line_MHz": 0.142}, "H4": {"Vzz_1e21_V_per_m2": 2.67, "asymmetry": 0.05, "isotope": "2H", "quadrupole_coupling_size_MHz": 0.184, "highest_NQR_line_MHz": 0.141}, "H5": {"Vzz_1e21_V_per_m2": 2.74, "asymmetry": 0.07, "isotope": "2H", "quadrupole_coupling_size_MHz": 0.19, "highest_NQR_line_MHz": 0.145}, "H6": {"Vzz_1e21_V_per_m2": 2.69, "asymmetry": 0.05, "isotope": "2H", "quadrupole_coupling_size_MHz": 0.186, "highest_NQR_line_MHz": 0.142}, "C1": {"Vzz_1e21_V_per_m2": 4.15, "asymmetry": 0.36}, "C2": {"Vzz_1e21_V_per_m2": 0.73, "asymmetry": 0.6}, "C3": {"Vzz_1e21_V_per_m2": 3.24, "asymmetry": 0.25}, "C4": {"Vzz_1e21_V_per_m2": 4.09, "asymmetry": 0.75}, "C5": {"Vzz_1e21_V_per_m2": 4.01, "asymmetry": 0.29}, "C6": {"Vzz_1e21_V_per_m2": 0.87, "asymmetry": 0.86}, "O1": {"Vzz_1e21_V_per_m2": -13.0, "asymmetry": 0.46, "isotope": "17O", "quadrupole_coupling_size_MHz": 8.04, "highest_NQR_line_MHz": 2.32}, "O2": {"Vzz_1e21_V_per_m2": -12.1, "asymmetry": 0.74, "isotope": "17O", "quadrupole_coupling_size_MHz": 7.5, "highest_NQR_line_MHz": 2.07}, "O3": {"Vzz_1e21_V_per_m2": -17.0, "asymmetry": 0.93, "isotope": "17O", "quadrupole_coupling_size_MHz": 10.5, "highest_NQR_line_MHz": 2.81}, "O4": {"Vzz_1e21_V_per_m2": -13.1, "asymmetry": 0.55, "isotope": "17O", "quadrupole_coupling_size_MHz": 8.11, "highest_NQR_line_MHz": 2.31}, "O5": {"Vzz_1e21_V_per_m2": 11.8, "asymmetry": 0.25, "isotope": "17O", "quadrupole_coupling_size_MHz": 7.31, "highest_NQR_line_MHz": 2.17}, "O6": {"Vzz_1e21_V_per_m2": -13.7, "asymmetry": 0.31, "isotope": "17O", "quadrupole_coupling_size_MHz": 8.45, "highest_NQR_line_MHz": 2.49}, "O7": {"Vzz_1e21_V_per_m2": -12.8, "asymmetry": 0.55, "isotope": "17O", "quadrupole_coupling_size_MHz": 7.93, "highest_NQR_line_MHz": 2.26}}}, "structure": {"cell": {"a": 6.185, "b": 6.2, "c": 10.762, "alpha": 93.02, "beta": 103.65, "gamma": 98.66}, "sites": [["K", "2i", 0.2119, 0.295, 0.512], ["Li", "2i", 0.2675, 0.7979, 0.3712], ["H", "2i", 0.1387, 0.4776, 0.8074], ["H", "2i", 0.1667, 0.6949, 0.1306], ["H", "2i", 0.1806, 0.8361, 0.9277], ["H", "2i", 0.3324, 0.1531, 0.1303], ["H", "2i", 0.3902, 0.0366, 0.9007], ["H", "2i", 0.5135, 0.6645, 0.9487], ["C", "2i", 0.0686, 0.0526, 0.7903], ["C", "2i", 0.242, 0.9171, 0.8516], ["C", "2i", 0.3173, 0.7473, 0.7693], ["C", "2i", 0.3606, 0.4821, 0.1952], ["C", "2i", 0.359, 0.8417, 0.6462], ["C", "2i", 0.4613, 0.3006, 0.1457], ["O", "2i", 0.0174, 0.9672, 0.3282], ["O", "2i", 0.0259, 0.1897, 0.8695], ["O", "2i", 0.155, 0.5523, 0.7321], ["O", "2i", 0.264, 0.7349, 0.5399], ["O", "2i", 0.27, 0.5951, 0.1031], ["O", "2i", 0.355, 0.5166, 0.3079], ["O", "2i", 0.488, 0.0225, 0.6625]], "relaxed_in": "r²SCAN+rVV10", "starting_structure": "one from the Crystallography Open Database, whose cell is measured, but whose atoms' places may be assumed or poorly refined"}, "ground_state": {"method": "r²SCAN+rVV10", "program": "dft", "energy_above_hull_meV_per_atom": 120, "magnetic_order": "none"}, "notes_on_the_results": {"notes": ["Where the asymmetry is near 1, Vzz's sign and axis say little."]}, "run_times": {"this_property": ["r²SCAN+rVV10 single point with electric field gradients (42 atoms, 108 k-points): 21 s on 16 vCPUs (AMD EPYC)."]}}